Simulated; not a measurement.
{"formula": "Hf2MnCo", "space_group": "P4/mmm", "property": "surface energy and work function", "of": {"face": "(1 0 0)", "terminations": ["2 Hf, with MnCo at 1.58 Å beneath it as cut", "MnCo, with 2 Hf at 1.58 Å beneath it as cut"]}, "method": {"name": "r²SCAN on a slab", "program": "dft", "known_error": "In our r²SCAN tests on four faces of Fe and Ni, work functions were 0.25 to 1.0 eV too low, and Fe's mean surface energy matched measurement; other magnets' are untested."}, "notes": ["The slab was started in the crystal's magnetic order, and no other was tried at the face.", "The surface stress is rough: in our test on one face of a metal, it went from 0.8 to 1.9 N/m with the mesh and the thickness.", "The moments are sizes, for each element's outermost atoms, however deep those lie. Each is within a sphere whose radius is about 0.4 of its atom's shortest bond, so a change in that bond at the face changes the value by that alone.", "The slab's two sides differ, so its energy and stress are their means, and any pair of numbers is in the order of the terminations.", "The slab is bare and stoichiometric. A learned potential (PET-OMat) chose its cut and starting positions, from which r²SCAN relaxed it, with its middle held. A reconstruction may have been missed, and no other thickness was tried.", "The values leave out spin–orbit coupling.", "The remaining notes are on the crystal's structure and ground state.", "r²SCAN puts the magnetic metals Cr, Fe and Co too low in energy beside many of their compounds, so one that has been made can seem unstable, most of all where that element is among its competing phases.", "r²SCAN can give a metal moments that are too large, or that the real one lacks, and can choose the wrong order."], "caution": "The crystal's structure or ground state is in some doubt; see the notes after the results.", "values": {"mean_surface_energy_J_per_m2": 2.17, "work_function_eV": [3.85, 3.89], "mean_tensile_surface_stress_averaged_over_directions_N_per_m": 1.6, "outer_atoms_move_out_from_slab_middle_A": [{"Hf": -0.05}, {"Mn": 0.31, "Co": -0.2}], "moment_within_spheres_of_topmost_atoms_μB": [{"Mn": 0.14, "Co": 1.39}, {"Mn": 4.22, "Co": 1.29}], "their_moment_within_spheres_in_the_crystal_μB": [{"Mn": 0.46, "Co": 1.17}, {"Mn": 0.46, "Co": 1.17}]}, "structure": {"cell": {"a": 3.152, "c": 6.285}, "sites": [["Hf", "2g", 0, 0, 0.2452], ["Mn", "1c", 0.5, 0.5, 0], ["Co", "1d", 0.5, 0.5, 0.5]], "relaxed_in": "r²SCAN", "starting_structure": "a calculated one from the Alexandria database", "slab": {"atoms": 16, "thickness_A": 12.6, "surface_cell": {"a": 3.15, "b": 6.29, "gamma": 90.0}}}, "ground_state": {"method": "r²SCAN", "program": "dft", "energy_above_hull_meV_per_atom": 66, "magnetic_order": "ferrimagnetic", "kind_of_order_is_decided_in_this_method": false}, "notes_on_the_results": {"notes": ["The cut breaks 20.2 Hf–Co (2.74 Å), 20.2 Hf–Mn (2.71 Å), 10.1 Hf–Hf (3.15 Å), 5.0 Co–Co (3.15 Å) and 5.0 Mn–Mn (3.15 Å) bonds per nm², for the two new faces together.", "Another cut of this face gives 2.3 J/m².", "The remaining notes are on the crystal's structure and ground state.", "Learned potentials relaxed some other structures of this formula and put them higher, and DFT didn't calculate them, so one may still be lower."]}, "run_times": {"this_property": ["The learned potential PET-OMat, first guess at the structure, which DFT may not use (4 atoms): 8 s on 4 vCPUs (AMD EPYC).", "The learned potential PET-OMat, screening and relaxations of candidate slabs, 3 runs (at most 96 atoms): from 20 s (1 face) to 98 s (14 faces) on 16 vCPUs (AMD EPYC), summing to 2.4 min.", "r²SCAN relaxation in a fixed cell, 5 runs (spin-polarised, cell with vacuum): from 50 s (8 atoms, 144 k-points, 5 steps) to 3.5 min (16 atoms, 72 k-points, 5 steps) on 16 vCPUs (Intel Xeon), summing to 10 min.", "r²SCAN single point, 4 runs (spin-polarised): from 61 s (8 atoms, 1,890 k-points) to 11 min (32 atoms, 90 k-points, cell with vacuum) on 16 vCPUs (Intel Xeon), summing to 20 min.", "r²SCAN single point, 5 runs (spin-polarised): from 76 s (4 atoms, 3,564 k-points) to 3.5 min (4 atoms, 3,780 k-points) on 4 vCPUs (Intel Xeon), summing to 12 min.", "Together these used 9.5 vCPU-hours.", "These runs were for 5 cuts of its faces together."]}}